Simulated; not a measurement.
{"formula": "Rb3Au7", "space_group": "Cmmm", "property": "Seebeck coefficient against doping and temperature", "of": {"carriers": "electrons"}, "method": {"name": "Boltzmann equation at a constant relaxation time, on r²SCAN's bands with spin–orbit coupling", "program": "The DFT code and BoltzTraP2 26.3.1", "known_error": "In our tests on six undoped semimetals at 300 K, it had the wrong sign in four, and missed the measured coefficients by 9 to 177 μV/K. In later tests with the DFT code on ScAs and WSi₂, whose bands overlap by over 1 eV, it had the right signs, and missed their small coefficients by up to 7 μV/K. Our only test on a doped crystal whose bands overlap by over 0.1 eV in r²SCAN was Cu₃SbSe₄, which is really a semiconductor, and there it missed measured coefficients by up to 340 μV/K."}, "notes": ["Each mass is that of one parabolic band with as many electrons and the same conductivity or Seebeck coefficient. Those are of the electrons alone, and count the undoped crystal's own among them.", "The values without an axis are for grains of all orientations side by side.", "While one sign of carrier conducts, the coefficient depends on how the relaxation time changes with energy, and not on its length. The second set of values has scattering in proportion to the density of states, which in doped crystals missed measurements by more, nearly always falling short, and sometimes had the wrong sign. Among undoped semimetals it had the measured sign in CoSi, NbP, NbAs, TaAs and ScAs, but on r²SCAN's bands not in Fe₂VAl.", "Doping only moves the Fermi level in the static crystal's bands, which is crude at 10²¹ per cm³. Phonon drag and polarons are left out, and whether the crystal can be so doped or so heated isn't calculated."], "caution": "Some of these results are doubtful; see the notes after them.", "structure": {"cell": {"a": 5.613, "b": 13.428, "c": 7.308}, "sites": [["Rb", "2a", 0, 0, 0], ["Rb", "4j", 0, 0.1631, 0.5], ["Au", "2c", 0.5, 0, 0.5], ["Au", "4e", 0.25, 0.25, 0], ["Au", "8n", 0, 0.3919, 0.1966]], "relaxed_in": "r²SCAN", "starting_structure": "a measured one from the Crystallography Open Database"}, "values": {"net_doping_per_cm3": [1e+18, 1e+19, 1e+20, 1e+21], "seebeck_coefficient_microvolt_per_K": {"300 K": [-2, -2, -2, 0], "600 K": [-3, -3, -3, 0], "900 K": [-2, -2, -2, 0]}, "seebeck_coefficient_with_scattering_by_density_of_states_microvolt_per_K": {"300 K": [-7, -7, -7, 1], "600 K": [-9, -9, -8, 5], "900 K": [-4, -4, -4, 7]}, "seebeck_coefficient_by_axis_microvolt_per_K": {"a": {"300 K": [-9, -9, -10, -9], "600 K": [-17, -17, -17, -18], "900 K": [-22, -22, -23, -25]}, "b": {"300 K": [9, 9, 8, 4], "600 K": [19, 19, 18, 9], "900 K": [27, 27, 26, 14]}, "c": {"300 K": [-4, -4, -3, 1], "600 K": [-7, -7, -6, 3], "900 K": [-7, -7, -6, 4]}}, "conductivity_over_relaxation_time_1e18_per_ohm_m_s": {"300 K": [190, 190, 200, 200], "600 K": [190, 190, 190, 200], "900 K": [190, 190, 190, 200]}, "conductivity_over_relaxation_time_by_axis_1e18_per_ohm_m_s": {"a": {"300 K": [98, 98, 99, 120], "600 K": [99, 100, 100, 120], "900 K": [100, 100, 100, 120]}, "b": {"300 K": [130, 130, 130, 120], "600 K": [130, 130, 130, 120], "900 K": [140, 140, 130, 120]}, "c": {"300 K": [360, 360, 360, 370], "600 K": [350, 350, 350, 360], "900 K": [340, 340, 350, 350]}}, "undoped_seebeck_coefficient_microvolt_per_K": {"300 K": -2, "600 K": -3, "900 K": -2}, "undoped_seebeck_coefficient_with_scattering_by_density_of_states_microvolt_per_K": {"300 K": -7, "600 K": -9, "900 K": -4}, "undoped_seebeck_coefficient_by_axis_microvolt_per_K": {"a": {"300 K": -9, "600 K": -17, "900 K": -22}, "b": {"300 K": 9, "600 K": 19, "900 K": 27}, "c": {"300 K": -4, "600 K": -7, "900 K": -7}}, "undoped_conductivity_over_relaxation_time_1e18_per_ohm_m_s": {"300 K": 190, "600 K": 190, "900 K": 190}, "undoped_conductivity_over_relaxation_time_by_axis_1e18_per_ohm_m_s": {"a": {"300 K": 98, "600 K": 99, "900 K": 100}, "b": {"300 K": 130, "600 K": 130, "900 K": 140}, "c": {"300 K": 360, "600 K": 350, "900 K": 340}}, "undoped_carriers_of_each_sign_per_cm3": {"300 K": 8.2e+20, "600 K": 8.5e+20, "900 K": 9.1e+20}, "fermi_level_above_the_conduction_band_bottom_eV": {"300 K": [0.35, 0.35, 0.36, 0.49], "600 K": [0.35, 0.35, 0.36, 0.49], "900 K": [0.35, 0.35, 0.36, 0.48]}, "conductivity_mass_in_electron_masses": {"300 K": [0.2, 0.2, 0.21, 0.28], "600 K": [0.21, 0.21, 0.22, 0.3], "900 K": [0.24, 0.24, 0.24, 0.31]}, "seebeck_mass_in_electron_masses": {"300 K": [0.56, 0.56, 0.53, 0.33], "600 K": [0.57, 0.57, 0.55, 0.36], "900 K": [0.57, 0.57, 0.56, 0.41]}, "highest_power_factor_over_relaxation_time_1e10_W_per_m_K2_s": {"300 K": 0.078, "600 K": 0.15, "900 K": 0.065}, "doping_at_that_power_factor_per_cm3": {"300 K": 1e+17, "600 K": 1e+17, "900 K": 1e+17}, "seebeck_coefficient_at_that_power_factor_microvolt_per_K": {"300 K": -2, "600 K": -3, "900 K": -2}, "overlap_of_these_bands_eV": 0.99}, "ground_state": {"method": "r²SCAN", "program": "dft", "energy_above_hull_meV_per_atom": 0, "magnetic_order": "none"}, "notes_on_the_results": {"notes": ["The undoped crystal's own electrons and holes change the coefficient by 10 μV/K or more up to 10²¹ per cm³ at 300 K, up to 10²¹ at 600 K and up to 10²¹ at 900 K, and the second set's often at heavier doping and lower temperature too. Those values hang on the overlap, and on giving electrons and holes the same relaxation time. r²SCAN can close a real gap. HSE06 gives these bands no gap.", "The bands have an overlap of 0.99 eV, against an overlap of 1.07 eV without spin–orbit coupling. A narrow gap or an overlap can change much with the method, and these results with it.", "Within 0.3 eV of their bottom, the conduction bands have minima at a point near k = (0.24, 0.99, 0.1) (4 valleys). Here k is in the reciprocal axes of the conventional cell. Valleys with a barrier of under 15 meV between them count as one.", "BoltzTraP2 interpolated the bands from 727 k-points that symmetry leaves distinct, and misses further points in and around the overlap by about 7 meV.", "If the real crystal has a gap, even HSE06 may leave it too narrow or closed, since the structure was relaxed without one, which can move the bonds that set it.", "The undoped values hang on the overlap, and the coefficient above all on the assumption that electrons and holes have the same relaxation time.", "The highest power factor is sought among the dopings of 10¹⁷ to 10²¹ per cm³ that give the coefficient the carriers' own sign, and leave the Fermi level within 0.5 eV of the overlap. At 300, 600 and 900 K it is still rising at one of those limits. At 300, 600 and 900 K its coefficient is under 100 μV/K in size, so the carriers' own conduction of heat would leave a poor thermoelectric."]}, "run_times": {"this_property": ["r²SCAN+SOC single point with band energies, 6 runs (10 atoms, 216 k-points): from 18 s (bands at 37 k-points) to 2.2 min (bands at 207 k-points) on 16 vCPUs, summing to 8.3 min.", "BoltzTraP2, band interpolation and Boltzmann transport (10 atoms, 7 bands, 727 irreducible k-points): 16 s on 4 vCPUs (AMD EPYC).", "BoltzTraP2, band interpolation and search for valleys (10 atoms, 7 bands, 727 irreducible k-points): 14 s on 4 vCPUs (AMD EPYC).", "Together these used 2.2 vCPU-hours."]}}